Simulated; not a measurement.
{"material": "amorphous SiO₂/largely crystalline HfO₂ with an oxide layer of 75% Nb and 25% Ta", "family": "dipole layers between amorphous silica and largely crystalline hafnia", "design": {"dopant": "Ta", "codopant": "Nb", "share": 75}, "added_cations_1e14_per_cm2": {"Nb": 5.44, "Ta": 1.81}, "method": "Learned potentials made this structure. NEP89 quenched the two films, and PET-MAD relaxed them, and then, with every mass set to 25 u, melted the middle of the stack at 5000 K, held it at 3200 K for 4.5 ps, cooled it to 1400 K in 9 ps and then to 100 K, and relaxed it. r²SCAN at 500 eV (PAW, Γ point, dipole correction) then relaxed it for up to 12 steps, towards 0.12 eV/Å. Atoms tagged 0 stayed where the potentials put them, and those tagged 2 moved as one body. The undoped stacks' and crystalline oxides' values were calculated beforehand in the DFT code, with the same PAW files. A threshold shift is the vacuum step of a blank, which is the same stack with a layer of HfO₂, less this stack's.", "check_against_measurements": "This method missed its check: for six elements, differences between mean shifts were 0.32 V off, where 0.25 was allowed and predicting no change gives 0.44. That supports a large change's direction, and not its size. The other quantities are unchecked. No measured shift was compared for Nb.", "limits": "There is no silicon channel, gate metal or fixed charge, and the layer was put at the interface by hand. The potentials have no explicit long-range electrostatics. PET-MAD's energies favour large dipoles more than r²SCAN's do, so it probably exaggerates differences between layers. The slab's free faces can set its gap. The melt's height is fixed by an assumed volume for each oxide, which the added thickness mostly repeats.", "note": "This is one small glass. Its step scatters from glass to glass by 0.6 to 1.2 V, depending on the layer, so only the mean of many is a prediction. A state's shares are as the DFT code divides it among the atoms, and another division would give other shares.", "zero_of_the_shifts": "The blank only adds HfO₂ to HfO₂, which should shift nothing, yet its vacuum step lies 0.26 ± 0.05 V from that of the stack with no layer, for an unknown cause. So the zero of these shifts is unsure by about that much, and those from the blank were mostly more negative than the measured ones.", "threshold_shift_of_all_cells_V": {"mean": -0.292, "standard_error": 0.065, "cells": 128, "mean_from_the_stack_with_no_layer": -0.027}, "r2SCAN": {"vacuum_step_hafnia_less_silica_eV": -1.873, "slab_gap_eV": 3.621, "highest_filled_state_shares": {"O": 0.96, "Si": 0.0, "Hf": 0.01, "Nb": 0.01, "Ta": 0.01}, "lowest_empty_state_shares": {"O": 0.32, "Si": 0.0, "Hf": 0.04, "Nb": 0.63, "Ta": 0.01}, "threshold_shift_V": 0.015, "largest_force_left_eV_per_angstrom": 0.112, "dopants": {"Nb": {"effective_coordination_number": 4.71, "oxygen_bond_angstrom": 1.921, "share_of_its_oxygens_on_Si": 0.22, "share_of_its_oxygens_on_Hf": 0.43}, "Ta": {"effective_coordination_number": 5.04, "oxygen_bond_angstrom": 1.94, "share_of_its_oxygens_on_Si": 0.1, "share_of_its_oxygens_on_Hf": 0.5}}, "Si_O_Si_bridges": 45, "oxygens_on_one_Si": 6, "O_O_bonds": 0}, "structure_from_the_learned_potentials": {"cell_angstrom": [10.5, 10.5, 30.0], "elements": "O O Si O Si O O O O O Si Si O O O O O O O Si O O Si O O O O O Si O O O O Si O Si O Si O O Si O O O Si O O O Si O Si Si Si Si Si O O O O O O O O O Si Si Si Si O Si O Si Hf O O O Hf Hf O O O O O O Hf Hf O O O O O O O O O O O O O O O Hf Hf O O Hf Hf O O Hf Hf O O O Hf O O Hf Hf Hf O Hf O O O O O Hf O O Hf Hf O Hf O O O O Hf Hf O O Hf Hf O Nb O Nb Nb O O O O Nb O O O Nb O O O Ta O O Ta O O O O O O Nb", "tags": "0001001101111000001110110011010100000101011001001011111111001111100000001122122121212221211112212222221121111222212211221121211222112111121211121111111111111111111111111111", "positions_angstrom": [[3.497, 2.172, 6.415], [4.709, 10.22, 8.742], [0.591, 2.062, 8.777], [7.501, 2.618, 9.469], [2.102, 1.363, 6.425], [1.678, 7.81, 5.318], [0.78, 2.106, 10.375], [2.887, 3.446, 11.299], [9.574, 1.588, 8.434], [8.552, 0.604, 10.704], [6.83, 4.012, 9.89], [9.074, 5.447, 11.643], [5.478, 3.766, 10.725], [1.025, 2.388, 5.76], [9.637, 4.157, 6.508], [4.038, 8.484, 5.97], [7.383, 0.137, 8.384], [5.687, 0.768, 6.575], [4.624, 8.052, 11.054], [4.157, 4.444, 11.341], [10.062, 6.004, 10.469], [10.448, 8.305, 9.05], [4.537, 1.017, 9.709], [7.77, 4.88, 10.87], [1.365, 6.654, 7.698], [8.922, 6.267, 8.129], [8.278, 7.902, 10.337], [2.305, 7.818, 9.973], [2.509, 8.99, 6.076], [9.037, 9.453, 12.522], [2.26, 10.498, 5.55], [3.08, 1.004, 10.378], [4.19, 7.248, 8.346], [8.236, 1.189, 9.252], [9.948, 6.637, 5.783], [6.011, 10.142, 7.717], [7.526, 5.428, 6.088], [3.809, 7.221, 9.946], [5.747, 3.474, 6.49], [4.646, 9.988, 12.875], [4.978, 2.168, 7.03], [8.749, 6.731, 12.599], [9.635, 4.258, 12.578], [4.911, 2.234, 8.673], [9.001, 5.64, 6.637], [6.71, 8.38, 12.441], [5.216, 6.1, 6.45], [1.629, 1.094, 7.974], [8.816, 3.225, 13.537], [0.963, 3.523, 8.137], [5.107, 8.441, 12.566], [9.405, 7.113, 9.442], [5.492, 0.841, 12.572], [2.155, 2.026, 11.224], [8.214, 8.135, 11.975], [3.782, 5.689, 10.406], [0.732, 3.881, 16.752], [9.269, 3.487, 15.113], [6.573, 4.87, 8.543], [2.074, 9.091, 7.628], [7.025, 0.614, 12.98], [5.56, 1.026, 10.952], [9.236, 1.748, 12.988], [1.832, 1.457, 12.7], [8.482, 0.477, 12.307], [6.244, 4.941, 6.936], [4.938, 7.596, 6.978], [1.471, 7.997, 8.623], [6.199, 8.6, 7.25], [1.042, 6.544, 6.099], [1.518, 5.007, 5.815], [0.704, 3.779, 6.535], [9.794, 8.842, 20.61], [6.371, 7.489, 18.992], [6.388, 6.409, 22.867], [9.888, 3.886, 22.678], [6.43, 3.581, 20.587], [8.137, 5.294, 23.16], [8.133, 9.173, 24.613], [8.105, 10.296, 20.968], [6.388, 3.885, 22.676], [8.159, 4.99, 20.962], [2.887, 6.409, 22.869], [6.329, 4.995, 19.174], [4.637, 5.295, 23.159], [1.136, 0.046, 23.145], [8.14, 6.734, 24.68], [8.201, 2.5, 20.734], [9.886, 1.166, 22.859], [4.706, 6.204, 17.376], [8.156, 7.663, 20.77], [3.519, 4.066, 15.468], [4.474, 5.081, 20.845], [4.635, 9.174, 24.617], [4.637, 6.733, 24.682], [1.223, 4.982, 20.945], [6.384, 9.137, 22.664], [4.635, 3.92, 24.628], [9.887, 6.412, 22.858], [4.635, 1.478, 24.674], [9.887, 9.14, 22.662], [6.388, 7.884, 24.25], [1.208, 0.901, 19.351], [3.278, 2.265, 18.79], [2.887, 9.135, 22.663], [8.048, 6.192, 19.134], [9.92, 3.701, 20.52], [1.244, 2.431, 20.661], [3.019, 7.209, 19.156], [1.136, 5.294, 23.158], [9.887, 7.882, 24.244], [1.138, 3.92, 24.63], [1.136, 1.478, 24.676], [6.383, 10.245, 19.055], [2.887, 7.883, 24.25], [2.886, 1.161, 22.858], [4.706, 10.242, 21.08], [4.738, 0.985, 19.506], [9.887, 2.628, 24.257], [6.386, 2.627, 24.256], [6.332, 2.21, 19.058], [2.576, 3.15, 17.052], [8.136, 3.92, 24.632], [9.894, 5.193, 19.091], [2.885, 3.885, 22.674], [2.989, 10.252, 19.21], [0.932, 7.699, 20.316], [4.635, 0.045, 23.144], [1.132, 6.733, 24.68], [6.386, 1.161, 22.861], [8.066, 1.102, 19.214], [2.929, 3.628, 20.518], [8.136, 1.478, 24.678], [2.855, 8.765, 20.553], [1.157, 10.14, 21.057], [4.621, 7.54, 13.796], [7.885, 5.647, 17.084], [1.135, 9.173, 24.616], [1.244, 6.117, 18.992], [8.136, 0.048, 23.144], [0.096, 1.276, 15.251], [2.603, 4.614, 18.688], [6.445, 8.884, 20.56], [2.887, 2.627, 24.254], [1.764, 9.447, 14.547], [9.565, 9.293, 17.264], [2.917, 1.571, 15.571], [10.041, 2.452, 16.795], [1.659, 8.287, 16.197], [9.928, 2.287, 18.928], [8.277, 3.035, 17.33], [9.172, 7.924, 18.489], [6.001, 5.439, 15.079], [7.506, 4.218, 15.978], [1.206, 6.687, 17.033], [8.67, 0.457, 17.182], [10.058, 8.506, 15.717], [5.004, 3.76, 14.422], [4.876, 2.094, 13.401], [4.469, 4.79, 12.884], [7.273, 3.652, 13.808], [5.148, 7.15, 15.665], [4.703, 7.765, 20.768], [1.05, 9.463, 17.514], [4.822, 6.377, 19.236], [5.973, 3.125, 16.054], [3.48, 8.173, 16.193], [6.475, 8.209, 16.024], [1.233, 1.586, 17.449], [4.638, 2.477, 20.927], [9.928, 10.292, 19.205], [1.704, 0.794, 14.476]]}, "structure_after_r2SCAN": {"cell_angstrom": [10.5, 10.5, 30.0], "elements": "O O Si O Si O O O O O Si Si O O O O O O O Si O O Si O O O O O Si O O O O Si O Si O Si O O Si O O O Si O O O Si O Si Si Si Si Si O O O O O O O O O Si Si Si Si O Si O Si Hf O O O Hf Hf O O O O O O Hf Hf O O O O O O O O O O O O O O O Hf Hf O O Hf Hf O O Hf Hf O O O Hf O O Hf Hf Hf O Hf O O O O O Hf O O Hf Hf O Hf O O O O Hf Hf O O Hf Hf O Nb O Nb Nb O O O O Nb O O O Nb O O O Ta O O Ta O O O O O O Nb", "tags": "0001001101111000001110110011010100000101011001001011111111001111100000001122122121212221211112212222221121111222212211221121211222112111121211121111111111111111111111111111", "positions_angstrom": [[3.497, 2.172, 6.415], [4.709, 10.22, 8.742], [0.591, 2.062, 8.777], [7.505, 2.6, 9.511], [2.102, 1.363, 6.425], [1.678, 7.81, 5.318], [0.805, 2.086, 10.372], [2.902, 3.396, 11.329], [9.574, 1.588, 8.434], [8.592, 0.485, 10.639], [6.848, 4.012, 9.888], [9.187, 5.363, 11.581], [5.494, 3.775, 10.722], [1.025, 2.388, 5.76], [9.637, 4.157, 6.508], [4.038, 8.484, 5.97], [7.383, 0.137, 8.384], [5.687, 0.768, 6.575], [4.679, 7.978, 11.044], [4.156, 4.415, 11.344], [10.144, 5.963, 10.407], [10.448, 8.305, 9.05], [4.579, 1.009, 9.701], [7.84, 4.836, 10.858], [1.365, 6.654, 7.698], [8.922, 6.267, 8.129], [8.303, 7.81, 10.336], [2.317, 7.813, 9.97], [2.509, 8.99, 6.076], [9.166, 9.329, 12.472], [2.26, 10.498, 5.55], [3.126, 0.982, 10.353], [4.19, 7.248, 8.346], [8.236, 1.189, 9.252], [9.948, 6.637, 5.783], [6.011, 10.142, 7.717], [7.526, 5.428, 6.088], [3.81, 7.19, 9.94], [5.747, 3.474, 6.49], [4.775, 9.889, 12.863], [4.978, 2.168, 7.03], [8.866, 6.619, 12.577], [9.84, 4.151, 12.433], [4.911, 2.234, 8.673], [9.001, 5.64, 6.637], [6.816, 8.284, 12.422], [5.216, 6.1, 6.45], [1.629, 1.094, 7.974], [9.103, 3.064, 13.391], [0.963, 3.523, 8.137], [5.217, 8.336, 12.538], [9.442, 7.083, 9.423], [5.637, 0.726, 12.521], [2.186, 1.971, 11.202], [8.312, 8.02, 11.964], [3.744, 5.661, 10.424], [1.026, 3.39, 16.677], [9.606, 3.208, 14.954], [6.573, 4.87, 8.543], [2.074, 9.091, 7.628], [7.172, 0.511, 12.934], [5.64, 0.956, 10.913], [9.454, 1.59, 12.832], [1.92, 1.276, 12.631], [8.613, 0.345, 12.231], [6.244, 4.941, 6.936], [4.938, 7.596, 6.978], [1.471, 7.997, 8.623], [6.199, 8.6, 7.25], [1.042, 6.544, 6.099], [1.518, 5.007, 5.815], [0.704, 3.779, 6.535], [10.147, 8.262, 20.38], [6.731, 6.916, 18.822], [6.748, 5.761, 22.66], [10.248, 3.238, 22.47], [6.752, 3.001, 20.368], [8.498, 4.645, 22.952], [8.494, 8.524, 24.405], [8.461, 9.683, 20.778], [6.748, 3.236, 22.468], [8.49, 4.38, 20.752], [3.247, 5.76, 22.661], [6.684, 4.42, 18.937], [4.997, 4.646, 22.952], [1.496, -0.602, 22.937], [8.501, 6.086, 24.472], [8.524, 1.901, 20.581], [10.247, 0.517, 22.652], [5.046, 5.82, 17.195], [8.525, 7.061, 20.592], [3.691, 3.727, 15.402], [4.859, 4.44, 20.654], [4.995, 8.525, 24.409], [4.998, 6.085, 24.475], [1.583, 4.361, 20.736], [6.745, 8.489, 22.456], [4.996, 3.272, 24.421], [10.248, 5.763, 22.65], [4.995, 0.83, 24.466], [10.248, 8.492, 22.454], [6.748, 7.235, 24.042], [1.595, 0.29, 19.101], [3.564, 1.62, 18.594], [3.247, 8.486, 22.455], [8.404, 5.643, 18.947], [10.249, 3.126, 20.312], [1.573, 1.816, 20.416], [3.358, 6.578, 19.026], [1.496, 4.646, 22.95], [10.248, 7.233, 24.037], [1.498, 3.272, 24.422], [1.497, 0.829, 24.468], [6.745, 9.658, 18.868], [3.247, 7.235, 24.042], [3.246, 0.512, 22.65], [5.055, 9.622, 20.862], [5.081, 0.379, 19.298], [10.247, 1.979, 24.05], [6.747, 1.978, 24.048], [6.672, 1.632, 18.857], [2.849, 2.594, 16.891], [8.496, 3.271, 24.424], [10.238, 4.658, 18.915], [3.246, 3.236, 22.466], [3.338, 9.612, 18.991], [1.253, 7.101, 20.054], [4.996, -0.604, 22.936], [1.492, 6.084, 24.472], [6.747, 0.513, 22.654], [8.404, 0.526, 19.077], [3.262, 3.01, 20.321], [8.497, 0.83, 24.47], [3.187, 8.145, 20.354], [1.51, 9.52, 20.836], [4.795, 7.394, 13.763], [8.227, 5.285, 16.885], [1.496, 8.524, 24.408], [1.604, 5.519, 18.74], [8.497, -0.601, 22.936], [0.309, 0.828, 15.061], [3.008, 4.034, 18.5], [6.803, 8.284, 20.362], [3.247, 1.978, 24.046], [2.024, 9.019, 14.341], [9.835, 8.813, 17.069], [3.164, 1.123, 15.373], [10.284, 1.995, 16.608], [1.919, 7.809, 15.961], [10.171, 1.796, 18.709], [8.537, 2.625, 17.082], [9.473, 7.436, 18.303], [6.256, 5.223, 14.914], [7.787, 3.871, 15.797], [1.538, 6.2, 16.834], [8.994, 0.013, 17.001], [10.319, 8.011, 15.527], [5.168, 3.626, 14.334], [5.03, 1.992, 13.318], [4.498, 4.722, 12.891], [7.561, 3.476, 13.695], [5.445, 6.907, 15.572], [5.063, 7.147, 20.58], [1.321, 8.96, 17.299], [5.181, 5.798, 19.06], [6.193, 2.884, 15.892], [3.734, 7.834, 16.142], [6.767, 7.955, 15.972], [1.472, 1.055, 17.254], [4.971, 1.85, 20.715], [10.255, 9.766, 19.004], [1.928, 0.367, 14.29]]}, "run_times": ["melt and quench of 2 cells with the learned potential PET-MAD, 64 runs (172 atoms): 2,526 to 6,703 s each on 4 vCPUs (AMD EPYC, Intel Xeon).", "r²SCAN relaxation, 128 runs (172 atoms): 105 to 1,336 s each on 16 vCPUs (AMD EPYC, Intel Xeon).", "HSE06 single point, 4 runs (172 atoms): 536 to 884 s each on 16 vCPUs (AMD EPYC)."]}